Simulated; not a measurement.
{"formula": "Mn9(PO4)8", "space_group": "P-1", "property": "relaxed structure and formation energy", "method": {"name": "r²SCAN+U (U = 1.7 eV on Mn)", "program": "dft", "known_error": "On oxides and halides with a U in our tests, it missed measured formation enthalpies by 0.03 eV per atom and volumes by 1% on average. Its competing phases and elements may have used any of our builds. Put on one zero, their energies agreed within 0.13 meV per atom in nine of ten, but about one magnetic run in fifty ended in another state."}, "notes": ["The hull is built from a list of measured and predicted phases of these elements, in the same method. Most of those were relaxed by a learned potential and then loosely by DFT, which in a few left the potential's cell as it was.", "The energies of the metals with a U, and of O₂, F₂ and Cl₂, each have a shift that is fitted to measured formation enthalpies.", "A label such as Mn1 counts that element's sites, in the structure's order.", "The formation energy is relative to Mn's fitted energy, black P (measured enthalpies usually start from red P or else from white P, which lies higher) and O₂'s fitted energy.", "In our tests on oxides of divalent Mn or Ni, the gap in r²SCAN with a U was mostly too narrow, by up to 1.8 eV.", "r²SCAN+U can choose the wrong magnetic order, or give one to a crystal that really has none."], "caution": "Some of these results are doubtful; see the notes after them.", "values": {"formation_energy_eV_per_atom": -2.302, "energy_above_hull_meV_per_atom": 62, "band_gap_eV": 0.32, "gap_is_direct": false, "least_direct_gap_eV": 0.36, "density_g_per_cm3": 3.3, "volume_Å3_per_atom": 12.9, "magnetic_order": "ferrimagnetic", "kind_of_order_is_decided_in_this_method": false, "net_moment_μB_per_formula_unit": 3.0, "dimensions_of_bonding": 3, "is_polar": false, "nearest_neighbours_Å": {"P–O": 1.49, "Mn–O": 1.83}, "neighbours": {"Mn1": "6 O (2 at 2.15, 2 at 2.24 and 2 at 2.28 Å)", "Mn2": "4 O (2 at 1.88 and 2 at 1.92 Å) [MnO₄ square]", "Mn3": "6 O (2 at 2.06, 2 at 2.19 and 2 at 2.64 Å)", "Mn4": "5 O at 1.95 to 2.22 Å", "Mn5": "6 O (5 at 1.88 to 2.11 and 1 at 2.46 Å) [MnO₆ octahedron, uneven bonds, angles 64 to 103°]", "Mn6": "5 O (4 at 1.83 to 1.99 and 1 at 2.33 Å) [1 more O at 2.94 Å]", "P1, P2, P3 and P4": "4 O at 1.49 to 1.58 Å", "O1, O4, O11 and O14": "1 P at 1.53 to 1.57 Å and 2 Mn at 1.99 to 2.28 Å", "O2, O5, O6, O9, O12, O13, O15 and O16": "1 P at 1.49 to 1.54 Å and 1 Mn at 1.83 to 1.95 Å (P–O–Mn 121 to 142°)", "O3 and O7": "1 P at 1.54 to 1.58 Å and 2 Mn (1 at 1.94 to 1.95 and 1 at 2.24 to 2.46 Å)", "O8": "1 P at 1.55 Å and 2 Mn at 2.15 and 2.33 Å", "O10": "1 P at 1.54 Å and 2 Mn at 1.99 and 2.64 Å"}, "shortest_distances_of_other_pairs_Å": {"Mn–P": 2.6, "Mn–Mn": 3.23}, "lowest_mixture_of_other_formulas": [{"formula": "MnPO4", "space_group": "P2_1/c", "share_of_atoms": 0.633, "formation_energy_eV_per_atom": -2.34, "structure_is_by_analogy": true}, {"formula": "Mn2P2O7", "space_group": "C2/m", "share_of_atoms": 0.299, "formation_energy_eV_per_atom": -2.459}, {"formula": "Mn7O8(PO4)", "space_group": "I4_1/acd", "share_of_atoms": 0.068, "formation_energy_eV_per_atom": -2.173, "structure_is_by_analogy": true}], "energy_above_that_mixture_meV_per_atom": 62}, "structure": {"cell": {"a": 8.824, "b": 8.953, "c": 9.241, "alpha": 112.61, "beta": 99.83, "gamma": 102.33}, "sites": [["Mn", "1a", 0, 0, 0], ["Mn", "1e", 0.5, 0.5, 0], ["Mn", "1f", 0.5, 0, 0.5], ["Mn", "2i", 0.1682, 0.8011, 0.5371], ["Mn", "2i", 0.2185, 0.3755, 0.4391], ["Mn", "2i", 0.2797, 0.8185, 0.0455], ["P", "2i", 0.1008, 0.5537, 0.7042], ["P", "2i", 0.1536, 0.9623, 0.2761], ["P", "2i", 0.3477, 0.1191, 0.8924], ["P", "2i", 0.4494, 0.6165, 0.3475], ["O", "2i", 0.0651, 0.364, 0.5787], ["O", "2i", 0.0588, 0.4074, 0.2927], ["O", "2i", 0.0751, 0.8225, 0.0942], ["O", "2i", 0.1064, 0.1169, 0.2767], ["O", "2i", 0.108, 0.9149, 0.4045], ["O", "2i", 0.1932, 0.5895, 0.8751], ["O", "2i", 0.211, 0.651, 0.6358], ["O", "2i", 0.2306, 0.0143, 0.9505], ["O", "2i", 0.3257, 0.2956, 0.9324], ["O", "2i", 0.3258, 0.0196, 0.708], ["O", "2i", 0.3357, 0.9784, 0.2815], ["O", "2i", 0.3663, 0.3275, 0.5765], ["O", "2i", 0.3732, 0.4436, 0.3416], ["O", "2i", 0.3764, 0.753, 0.442], ["O", "2i", 0.4203, 0.6098, 0.1753], ["O", "2i", 0.4788, 0.8469, 1.0087]], "relaxed_in": "r²SCAN+U (U = 1.7 eV on Mn)", "before_relaxation": {"source": "a calculated one from the Materials Project", "space_group": "P-1", "cell": {"a": 8.923, "b": 8.982, "c": 9.284, "alpha": 112.15, "beta": 99.84, "gamma": 102.27}, "sites": [["Mn", "1a", 0, 0, 0], ["Mn", "1e", 0.5, 0.5, 0], ["Mn", "1f", 0.5, 0, 0.5], ["Mn", "2i", 0.1747, 0.8046, 0.549], ["Mn", "2i", 0.2173, 0.375, 0.4399], ["Mn", "2i", 0.2799, 0.7962, 0.0529], ["P", "2i", 0.0949, 0.5436, 0.705], ["P", "2i", 0.1585, 0.9616, 0.2807], ["P", "2i", 0.351, 0.1236, 0.903], ["P", "2i", 0.4493, 0.6158, 0.3477], ["O", "2i", 0.0582, 0.3553, 0.5759], ["O", "2i", 0.0621, 0.4127, 0.2911], ["O", "2i", 0.0763, 0.8116, 0.1059], ["O", "2i", 0.1084, 0.1126, 0.272], ["O", "2i", 0.1261, 0.9335, 0.4236], ["O", "2i", 0.1814, 0.5706, 0.8747], ["O", "2i", 0.2092, 0.6431, 0.6409], ["O", "2i", 0.2334, 0.0237, 0.9633], ["O", "2i", 0.3233, 0.2966, 0.9297], ["O", "2i", 0.3346, 0.0174, 0.7213], ["O", "2i", 0.3392, 0.9746, 0.281], ["O", "2i", 0.3666, 0.3303, 0.5834], ["O", "2i", 0.3749, 0.4419, 0.3412], ["O", "2i", 0.3794, 0.7523, 0.4468], ["O", "2i", 0.415, 0.6122, 0.1755], ["O", "2i", 0.4735, 0.8314, 0.9957]]}}, "notes_on_the_results": {"notes": ["DFT reaches this structure both by itself and after a learned potential has taken the relaxation's first steps. No distortion of lower symmetry was looked for, except any that an order of spins or orbitals brings, so the crystal may be unstable against one.", "The lowest orders that were compared lie within 1 meV per magnetic atom of each other, so in this method the crystal would order only below about 10 K, if at all, unless other pairs of spins couple more strongly.", "Through its 4 to 6 O, each Mn shares edges with 0 to 2 Mn and 0 to 2 P, and corners with 0 to 3 Mn (Mn–O–Mn 114 to 132°) and 2 to 6 P. Through its 4 O, each P shares edges with 0 to 2 Mn, and corners with 3 to 6 Mn.", "No other structure of this formula was found to lie lower.", "The magnetic order is undecided, since the lowest states are too close to rank with confidence.", "Occupations of the d shells' natural orbitals, out of 1 for each spin, with U = 1.7 eV on Mn: Mn1, majority 1.00 × 3, 0.99 × 2 and minority 0.09, 0.07, 0.03, 0.02, 0.01; Mn2, majority 1.00 × 2, 0.99, 0.97, 0.47 and minority 0.26, 0.10, 0.07, 0.05 × 2; Mn3, majority 1.00 × 3, 0.98, 0.97 and minority 0.11, 0.05, 0.03, 0.02, 0.01; Mn4, majority 1.00 × 2, 0.99, 0.98, 0.72 and minority 0.15, 0.07, 0.06, 0.04 × 2. Other sites are left out.", "The electrons with a U may settle in several states, and this is the lowest that a search found in this cell.", "The band gap is indirect, from the zone-boundary point k = (0.5, 0, 0) to the zone-boundary point k = (0.5, −0.5, 0.5). Both edges of the gap belong to the majority spin. The least direct gap within one spin lies at the zone-boundary point k = (0.5, 0, 0). Here k is in the reciprocal axes of the conventional cell."]}, "run_times": {"relaxation_and_ground_state": ["The learned potential PET-OMat, first guess at the structure, which DFT may not use (49 atoms): 21 s on 4 vCPUs (AMD EPYC).", "r²SCAN+U single point, 11 runs (spin-polarised): from 3 s (49 atoms, 3×3×3 k-mesh, light settings) to 6 s (98 atoms, 40 k-points) on one H100 GPU, summing to 48 s.", "r²SCAN+U single point, 37 runs (49 atoms, spin-polarised): from 25 s (12 k-points, light settings) to 6.3 min (3×3×3 k-mesh, light settings) on 4 vCPUs, summing to 78 min.", "r²SCAN+U single point, 39 runs (spin-polarised): from 20 s (49 atoms, 3×3×3 k-mesh, light settings) to 5.0 min (98 atoms, 18 k-points, light settings) on 16 vCPUs, summing to 38 min.", "r²SCAN+U search for the lowest filling of the orbitals, 2 runs (49 atoms, 8 k-points, spin-polarised, light settings): 34 to 88 s each on 16 vCPUs.", "r²SCAN+U search for the lowest filling of the orbitals (49 atoms, 8 k-points, spin-polarised, light settings): 48 s on 4 vCPUs (AMD EPYC 9R45).", "r²SCAN+U relaxation (49 atoms, 36 k-points, spin-polarised, 8 steps): 7 s on one H100 GPU.", "r²SCAN+U relaxation, 2 runs (spin-polarised): 40 s (49 atoms, 18 k-points, 7 steps) and 3.2 min (98 atoms, 3×3×3 k-mesh, 8 steps) on 16 vCPUs (AMD EPYC).", "r²SCAN+U single point with band energies (49 atoms, 80 k-points, bands at 126 k-points, spin-polarised): 2.0 min on 16 vCPUs (AMD EPYC).", "r²SCAN+U single point with band energies (49 atoms, 80 k-points, bands at 60 k-points, spin-polarised): 6 s on one H100 GPU.", "Together these used 18 vCPU-hours and 60 s of an H100."]}}